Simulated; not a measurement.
{"step": "SiHI2* → SiHI* + I*", "face": "Mo₃Si(110)", "about": "Part of a network of reactions for the thermal atomic layer deposition of Mo3Si on itself. The slab was cut from the crystal at rev-vdW-DF2's lattice (a = 4.891 Å), and is 6.7 Å thick, with its lowest 44% of atoms held and Si outermost. In rev-vdW-DF2 it had the lowest surface energy of 15 endings of 5 low-index faces that aren't polar, each in its smallest cell, at chemical potentials midway between those of the film's equilibria with its two neighbouring solids. In rev-vdW-DF2's tests of this slab with Cl, CO and an adatom, a finer k-mesh than the energies' moved an energy of adsorption by up to 0.008 eV (0.5%), a wider cell (where the site was the same) by 0.005 eV (0.3%), and more held layers by 0.05 eV (3.1%), where the percentages are of those energies' mean size.", "method": "Plane-wave PAW DFT in our DFT code. rev-vdW-DF2 made the structures and vibrations, from starts that learned potentials proposed, and r²SCAN+rVV10, optB88-vdW and RPBE are single points on those structures. optB88-vdW is close kin to rev-vdW-DF2, so their agreement shows little, and RPBE has no dispersion, so it binds large fragments too weakly. A star marks what is adsorbed. Each fragment is alone in its cell on a clean face, where a film that grows is crowded and rough. Energies are electronic, with no zero-point energy unless they say so. The slab is Mo48Si24, with its lowest 32 atoms held, in a cell of 1.35 nm² by 22.5 Å, with a dipole correction. Its k-mesh is 2×2 shifted for structures and 3×3 shifted for energies, which are extrapolated from a Gaussian smearing of 0.2 eV. Each energy had a search for lower electronic states. rev-vdW-DF2's also tested for a magnet, and the other methods have spin only where it found one. Wavenumbers are with the slab held still, so by the reduced mass the stretch of a bond to one of its atoms is too low, by up to about half where that atom is much the lighter. Reactants and products are each at their lowest found, and apart, from runs that aren't among those timed here. Atoms count as bonded within 1.22 times the sum of their covalent radii plus 0.1 Å, and hollows of different stacking aren't told apart.", "search": "The learned potential PET-MAD began 18 scans and 40 guesses with the bonds half made, and refined the lowest, which it also tried at 24 other places. Another learned potential climbed from 32 copies of the lowest tops. DFT tried 4 of the lowest paths, and a lower one may exist. Moves between sites and conformers are taken to be faster than the step. One calculator jumped between all these structures, which is the likely cause of any warning on its trajectory's energy.", "known_errors": ["Against 15 barriers of small molecules on Ru, Rh, Ir and NiAl, derived from measurements (three are those of functionals that match molecular beams, one of them RPBE), the mean absolute error was 0.41 eV (46% of the mean size) in rev-vdW-DF2, 0.50 (55%) in r²SCAN+rVV10, 0.35 (39%) in optB88-vdW and 0.16 (18%) in RPBE. On average rev-vdW-DF2 put the 7 from the gas 0.56 eV (77%) too low, the 5 splittings on the surface 0.29 eV (31%) too low and the 3 recombinations 0.28 eV (22%) too high. In rev-vdW-DF2, 29 differences between them of over 0.2 eV (0.87 on average) were 58% off, and 86% had the right sign. So rev-vdW-DF2 missed our pass mark (0.2 eV and 25%, with differences under 50% off and 85% right in sign). RPBE met it. Trends between faces are barely tested. No measured case had a halogen, a precursor or a large ligand, or was on Mo or a silicide.", "A random 162 steps were searched again on PET-MAD alone, about three times as hard and from another seed. In rev-vdW-DF2 its top was over 0.1 eV lower (about 14% of a typical barrier) in 24, and that much higher in 11. Only 10 of the lower ones were converged saddles that lead to the products, and those were at most 0.5 eV lower.", "As a test of the program alone, VASP made r²SCAN+rVV10 single points on the same structures for 1099 steps of smaller fragments without spin. Its barriers differed from our DFT code's by a mean 0.004 eV (0.6% of their mean size), and by at most 0.03."], "outcome": "The top is a saddle that was converged on DFT's forces, with a negative curvature along its mode. DFT relaxations from its two sides gave the structures before and after it. Those could stop at 0.05 eV/Å, so either may be a shelf and no true minimum.", "top_above_the_reactants_eV": {"rev-vdW-DF2": 0.2, "r²SCAN+rVV10": 0.22, "optB88-vdW": 0.21, "RPBE": 0.23, "range": "0.03 eV, 14% of their mean size (0.02 eV without RPBE)"}, "reaction_energy_eV": {"rev-vdW-DF2": -0.04, "r²SCAN+rVV10": -0.07, "optB88-vdW": -0.02, "RPBE": -0.07, "range": "0.05 eV, of values near zero (0.05 eV without RPBE)", "signs": "too near zero to tell"}, "rates": {"about": "By transition-state theory, at kT/h over the highest in free energy of the top and the two sides, with no tunnelling, diffusion or count of equivalent paths. Where two fragments meet, a constant is per site, and is to be multiplied by both coverages. The adsorbate's atoms vibrate harmonically on a rigid slab, with imaginary modes and those under 50 cm⁻¹ raised to that, which understates the entropy of what is loosely bound.", "°C": [200, 300, 400], "forward": {"rev-vdW-DF2_zero_point_change_to_the_top_eV": -0.02, "rev-vdW-DF2_prefactor_over_the_top_at_300_°C_per_s": "4.9e+12", "log10_rate_constant_per_s": {"rev-vdW-DF2": [10.7, 11.1, 11.3], "r²SCAN+rVV10": [10.5, 10.9, 11.2], "optB88-vdW": [10.6, 11.0, 11.3], "RPBE": [10.4, 10.8, 11.1], "range": [0.3, 0.3, 0.2], "range_without_RPBE": [0.2, 0.2, 0.1]}}, "backward": {"rev-vdW-DF2_zero_point_change_to_the_top_eV": -0.01, "rev-vdW-DF2_prefactor_over_the_top_at_300_°C_per_s": "3.3e+12", "log10_rate_constant_per_s": {"rev-vdW-DF2": [10.1, 10.5, 10.8], "r²SCAN+rVV10": [9.4, 10.0, 10.4], "optB88-vdW": [10.2, 10.6, 10.9], "RPBE": [9.4, 10.0, 10.3], "range": [0.8, 0.6, 0.6], "range_without_RPBE": [0.8, 0.6, 0.5]}}}, "in_rev-vdW-DF2": {"apart": {"SiHI2*": "I to 1 Mo (×2); Si to 1 Mo", "I*": "I to 1 Mo and 1 Si", "SiHI*": "Si to 1 Mo and 1 Si; I to 1 Mo"}, "along_the_path": {"before": {"eV_against_the_top_on_the_structures_mesh": -0.2, "parting_Si2–I4_Å": 2.66, "bonded": "I to 1 Mo (×2); Si to 1 Mo"}, "top": {"eV_against_the_top_on_the_structures_mesh": 0.0, "parting_Si2–I4_Å": 3.3, "bonded": "I to 1 Mo (×2); Si to 1 Mo and 1 Si"}, "after": {"eV_against_the_top_on_the_structures_mesh": -0.07, "parting_Si2–I4_Å": 4.01, "bonded": "I to 1 Mo (×2); Si to 1 Mo and 1 Si"}}, "at_the_top": {"bonds_to_the_slab_Å": {"I1–Mo(s)": [2.95], "Si2–Mo(s)": [2.42], "Si2–Si(s)": [2.7], "I4–Mo(s)": [2.9]}, "own_bonds_Å": {"I1–Si2": 2.6, "Si2–H3": 1.51}, "bader_charge_e": -0.41, "bader_charges_e": {"I1": -0.4, "Si2": 1.0, "H3": -0.61, "I4": -0.39}, "work_function_eV": {"clean": 4.7, "with_it": 4.79}, "d_band_centre_of_the_bonded_atoms_when_clean_eV": -0.28, "largest_move_of_a_slab_atom_Å": 0.14, "wavenumbers_cm-1": "99i 28 44 50 65 91 102 241 319 421 659 2065", "structure_Å": "I1 0.00 0.00 2.47; Si2 2.43 0.59 1.79; H3 2.86 1.27 3.07; I4 3.41 -2.50 2.38; Mo(s) -0.07 0.18 -0.48; Mo(s) 3.09 0.43 -0.53; Si(s) 1.50 2.43 0.04; Mo(s) 3.92 -2.61 -0.47"}}, "run_times": ["a search for a fragment's poses with the learned potential PET-MAD (76 atoms): 358 s on 16 vCPUs (AMD EPYC).", "a search for a step's saddles with the learned potential PET-MAD (76 atoms): 824 s on 16 vCPUs (AMD EPYC).", "rev-vdW-DF2 search for a saddle and its ends in our DFT code, with the learned potential PET-MAD choosing the steps, 2 runs (76 atoms): 294 to 664 s each on 16 vCPUs (AMD EPYC).", "rev-vdW-DF2 relaxation of a slab in our DFT code (72 atoms): 31 s on 16 vCPUs (AMD EPYC).", "rev-vdW-DF2 single point on a slab in our DFT code, with a search for lower electronic states, 3 runs (72 to 76 atoms): 19 to 259 s each on 16 vCPUs (AMD EPYC).", "r²SCAN+rVV10 single point on a slab in our DFT code, with a search for lower electronic states, 2 runs (72 to 76 atoms): 95 to 190 s each on 16 vCPUs (AMD EPYC).", "optB88-vdW single point on a slab in our DFT code, with a search for lower electronic states, 2 runs (72 to 76 atoms): 30 to 62 s each on 16 vCPUs (AMD EPYC).", "RPBE single point on a slab in our DFT code, with a search for lower electronic states, 2 runs (72 to 76 atoms): 39 to 56 s each on 16 vCPUs (AMD EPYC).", "searches for saddles and their ends with a learned potential, and not DFT (76 atoms): 17 s on one shared H100.", "rev-vdW-DF2 force constants of an adsorbate by finite differences in our DFT code (76 atoms): 327 s on 16 vCPUs (AMD EPYC)."]}